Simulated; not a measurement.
{"formula": "Ta2NbTe4Se2", "space_group": "P3m1", "property": "altermagnetism and spin splitting", "method": {"name": "r²SCAN+rVV10", "program": "dft", "known_error": "Its classing of a given order agreed with a second analysis for all 137 antiferromagnets in our tests, so it is as sure as the calculated order and structure."}, "notes": ["The values leave out spin–orbit coupling.", "The remaining notes are on the crystal's structure and ground state.", "r²SCAN+rVV10 can give a metal moments that are too large, or that the real one lacks, and can choose the wrong order."], "caution": "The crystal's structure or ground state is in some doubt; see the notes after the results.", "structure": {"cell": {"a": 3.609, "c": 21.229}, "sites": [["Ta", "1a", 0, 0, 0], ["Ta", "1b", "1/3", "2/3", 0.3354], ["Nb", "1a", 0, 0, 0.6531], ["Te", "1a", 0, 0, 0.2483], ["Te", "1a", 0, 0, 0.4224], ["Te", "1b", "1/3", "2/3", 0.087], ["Te", "1b", "1/3", "2/3", 0.9129], ["Se", "1b", "1/3", "2/3", 0.5764], ["Se", "1b", "1/3", "2/3", 0.7297]], "relaxed_in": "r²SCAN+rVV10", "starting_structure": "a calculated one from the Alexandria database"}, "values": {"is_altermagnet": false, "largest_spin_moment_within_a_sphere_μB": 0.55}, "ground_state": {"method": "r²SCAN+rVV10", "program": "dft", "energy_above_hull_meV_per_atom": 63, "magnetic_order": "antiferromagnetic", "kind_of_order_is_decided_in_this_method": false}, "notes_on_the_results": {"notes": ["In the calculated order, spins are parallel out to 7.22 Å, and opposed in all of the Nb–Ta1 pairs at 7.36 Å and in none of the Ta1–Ta2 pairs at 7.42 Å. An element's sites are numbered as they come in the structure. The real crystal's pattern can be another.", "It isn't an altermagnet, since a translation takes one spin's atoms to the other's, which makes the two spins' bands the same at every k-point. None of the orders that were searched is one.", "The remaining notes are on the crystal's structure and ground state.", "The magnetic order is undecided, since the lowest states are too close to rank with confidence."]}}